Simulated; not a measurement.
{"material": "amorphous SiO₂/largely crystalline HfO₂ with an oxide layer of 50% Dy and 50% Zr, at 10.9×10¹⁴ cations/cm²", "family": "thinner and thicker dipole layers between amorphous silica and largely crystalline hafnia", "design": {"dopant": "Dy", "codopant": "Zr", "share": 50, "cations": 12}, "added_cations_1e14_per_cm2": {"Dy": 5.44, "Zr": 5.44}, "method": "Learned potentials made this structure. NEP89 quenched the two films, and PET-MAD relaxed them, and then, with every mass set to 25 u, melted the middle of the stack at 5000 K, held it at 3200 K for 4.5 ps, cooled it to 1400 K in 9 ps and then to 100 K, and relaxed it. r²SCAN in our DFT code at 500 eV (PAW, Γ point, dipole correction) then relaxed it for up to 12 steps, towards 0.12 eV/Å. Atoms tagged 0 stayed where the potentials put them, and those tagged 2 moved as one body. The undoped stacks' and crystalline oxides' values were calculated beforehand in our DFT code, with the same PAW files. A threshold shift is the vacuum step of a blank, which is the same stack with a layer of HfO₂, less this stack's. The learned potential is poor for open 4f shells, so it melted Y in place of Dy, and only the DFT relaxation tells the two apart. There Dy is trivalent, with its 4f electrons held in the core, so their levels are left out of the gap. The blank's layer has as many cations as this one. What HSE06 adds to the blank is taken from a blank with eight. No cell was tested for whether bonds still join the silica to the hafnia.", "check_against_measurements": "At this dose the method failed its check. With La, Al and Y, mean shifts from the blank were 0.37 V off, where predicting no shift gives 0.29, though the three came out in the measured order. From the stack with no layer, which wasn't the check's zero, they were 0.20 V off. The measured values were interpolated or scaled from other doses, and the other elements and quantities are unchecked at this one. Measured with Dy alone, in other stacks: about −0.25 V from a 1 nm cap, of which an unknown share reached the interface (Van Elshocht et al., Journal of Vacuum Science and Technology B 27, 209, 2009). No measured shift was compared for Zr.", "limits": "There is no silicon channel, gate metal or fixed charge, and the layer was put at the interface by hand. The potentials have no explicit long-range electrostatics. PET-MAD's energies favour large dipoles more than r²SCAN's do, so it probably exaggerates differences between layers. The slab's free faces can set its gap. The melt's height is fixed by an assumed volume for each oxide, which the added thickness mostly repeats.", "note": "This is one small glass. Its step scatters from glass to glass by 0.6 to 1.2 V, depending on the layer, so only the mean of many is a prediction. A state's shares are as our DFT code divides it among the atoms, and another division would give other shares.", "caution": "Some of these results are doubtful; see the notes after them.", "zero_of_the_shifts": "The blank only adds HfO₂ to HfO₂, which should shift nothing, yet its vacuum step lies 0.41 ± 0.05 V from that of the stack with no layer, for an unknown cause. So the zero of these shifts is unsure by about that much, and those from the blank were mostly more negative than the measured ones. This layer's mean shift is negative from the blank and positive from the stack with no layer, so the calculation doesn't show which way it moves a threshold.", "threshold_shift_of_all_cells_V": {"mean": -0.297, "standard_error": 0.068, "cells": 128, "mean_from_the_stack_with_no_layer": 0.113}, "r2SCAN": {"vacuum_step_hafnia_less_silica_eV": -0.168, "slab_gap_eV": 3.982, "highest_filled_state_shares": {"O": 0.95, "Si": 0.0, "Hf": 0.04, "Dy": 0.0, "Zr": 0.0}, "lowest_empty_state_shares": {"O": 0.39, "Si": 0.03, "Hf": 0.0, "Dy": 0.08, "Zr": 0.5}, "threshold_shift_V": -1.71, "largest_force_left_eV_per_angstrom": 0.128, "dopants": {"Dy": {"effective_coordination_number": 5.21, "oxygen_bond_angstrom": 2.244, "share_of_its_oxygens_on_Si": 0.48, "share_of_its_oxygens_on_Hf": 0.19}, "Zr": {"effective_coordination_number": 5.25, "oxygen_bond_angstrom": 2.093, "share_of_its_oxygens_on_Si": 0.33, "share_of_its_oxygens_on_Hf": 0.33}}, "Si_O_Si_bridges": 41, "oxygens_on_one_Si": 14, "O_O_bonds": 0}, "structure_from_the_learned_potentials": {"cell_angstrom": [10.5, 10.5, 30.0], "elements": "O O O O O O Si O O O O Si O Si O O O O O O Si Si O O O Si O O Si Si O O Si O O O Si Si O O O Si O Si O Si O O O O O Si Si Si O O Si Si O Si O Si O Si O O O Si O O O Si O O O Hf O O O Hf Hf Hf O O O Hf Hf O O O O O O O O O O O Hf O O Hf O Hf O Hf O O Hf Hf O O Hf O O Hf Hf Hf O O O O O Hf Hf Hf O O O O O O Hf O O O Hf Hf O O Hf Hf O O O O O Dy O Zr O Dy O O Zr O Zr Dy Zr O Zr Dy Dy O Zr O O Dy O O O O O O O O O", "tags": "100011010110110101000100011010111101001101001011100110001101101100100010121122221211212212122221111112212112212121122112222121111212211211122212111111111111111111111111111111111", "positions_angstrom": [[1.357, 7.035, 13.062], [0.661, 9.747, 8.036], [6.392, 0.08, 5.772], [7.056, 6.276, 7.661], [8.546, 1.395, 11.936], [6.604, 4.625, 9.746], [3.548, 4.322, 8.283], [8.75, 10.418, 14.16], [1.014, 5.761, 5.414], [1.76, 8.784, 10.269], [6.807, 8.434, 10.575], [2.032, 4.522, 5.712], [3.801, 6.882, 11.824], [7.726, 9.017, 9.389], [0.21, 8.219, 5.918], [8.506, 2.27, 9.37], [8.786, 9.761, 6.761], [3.525, 5.421, 9.476], [6.623, 9.384, 8.186], [3.448, 2.837, 8.931], [7.683, 5.137, 8.592], [6.755, 7.898, 12.1], [4.848, 4.446, 7.314], [6.923, 8.059, 5.836], [3.56, 4.6, 5.061], [9.924, 6.737, 9.278], [7.057, 3.818, 12.443], [0.083, 6.417, 7.825], [1.613, 10.094, 9.301], [8.781, 2.547, 7.786], [9.026, 8.089, 9.078], [2.155, 4.886, 11.734], [1.351, 9.658, 11.621], [2.683, 9.664, 12.585], [0.452, 0.403, 5.658], [8.003, 2.331, 14.416], [10.4, 6.648, 6.215], [6.131, 1.59, 6.339], [0.491, 6.627, 10.483], [5.331, 6.768, 15.52], [1.228, 3.154, 5.264], [0.822, 5.961, 11.939], [7.602, 1.926, 6.898], [0.953, 1.858, 6.225], [8.149, 8.224, 12.925], [5.069, 4.354, 5.707], [8.802, 5.654, 9.637], [6.639, 6.292, 11.984], [6.25, 1.148, 10.62], [2.431, 1.623, 6.834], [10.278, 2.245, 7.279], [7.934, 1.104, 13.405], [7.85, 1.233, 10.448], [3.51, 1.493, 8.026], [5.62, 2.829, 5.387], [5.017, 1.381, 7.492], [9.422, 9.017, 13.596], [6.364, 4.799, 11.367], [8.871, 6.285, 5.728], [3.573, 5.477, 11.1], [1.189, 0.519, 10.649], [7.275, 6.494, 6.07], [10.148, 5.009, 12.396], [4.128, 5.666, 15.656], [2.263, 4.556, 7.325], [8.531, 4.134, 7.654], [8.458, 10.342, 9.893], [10.399, 9.663, 6.591], [6.222, 5.468, 5.315], [3.064, 0.186, 8.836], [10.104, 8.56, 14.985], [7.186, 9.444, 6.651], [7.562, 9.269, 20.977], [4.04, 10.321, 24.927], [4.025, 1.586, 21.266], [9.313, 8.138, 20.697], [9.277, 2.674, 22.925], [7.537, 7.881, 24.881], [7.542, 10.324, 24.93], [5.788, 3.922, 24.509], [5.79, 2.905, 20.74], [7.539, 1.264, 23.404], [9.135, 9.492, 18.94], [7.494, 1.521, 21.269], [4.038, 2.628, 24.877], [0.369, 0.352, 19.296], [4.043, 6.508, 23.404], [9.29, 0.144, 23.116], [4.018, 7.5, 17.908], [4.037, 5.071, 24.935], [4.057, 9.282, 15.086], [2.283, 2.668, 22.924], [0.543, 5.068, 24.939], [9.285, 7.922, 22.924], [5.792, 0.145, 23.112], [9.282, 4.151, 19.288], [0.491, 6.772, 21.288], [0.624, 4.059, 21.085], [2.219, 2.756, 20.665], [7.585, 6.791, 21.239], [4.091, 10.438, 17.519], [5.792, 9.173, 24.502], [5.786, 2.672, 22.921], [4.081, 5.658, 18.97], [7.538, 5.073, 24.939], [9.305, 2.91, 20.887], [9.257, 3.182, 16.528], [0.533, 2.626, 24.88], [9.287, 3.923, 24.514], [5.828, 8.017, 20.75], [5.791, 5.392, 23.12], [3.88, 9.17, 20.734], [7.54, 6.511, 23.409], [3.992, 3.974, 20.231], [2.318, 1.074, 19.38], [2.293, 9.17, 24.502], [0.544, 6.505, 23.407], [7.514, 0.275, 19.555], [5.884, 6.464, 19.388], [2.299, 7.917, 22.917], [7.532, 2.63, 24.882], [4.047, 7.879, 24.875], [9.291, 5.396, 23.127], [2.306, 7.819, 20.867], [4.039, 1.259, 23.402], [0.444, 5.348, 19.452], [0.773, 9.134, 20.362], [5.881, 9.315, 19.06], [0.539, 1.501, 21.229], [0.548, 7.876, 24.874], [5.757, 1.372, 19.426], [2.291, 5.39, 23.117], [9.29, 9.175, 24.507], [2.247, 6.368, 19.432], [0.598, 5.435, 17.311], [0.541, 10.317, 24.933], [7.659, 5.39, 19.586], [4.149, 0.226, 19.534], [4.098, 6.733, 21.258], [2.288, 0.142, 23.113], [0.539, 1.258, 23.407], [2.289, 3.922, 24.51], [9.222, 1.498, 19.471], [5.792, 7.921, 22.917], [9.324, 6.708, 19.314], [0.684, 4.368, 14.85], [3.99, 4.947, 17.087], [0.616, 6.537, 15.391], [7.688, 5.365, 17.517], [0.687, 3.407, 16.84], [7.596, 0.997, 17.466], [4.834, 0.335, 12.023], [4.23, 4.491, 14.489], [3.997, 1.948, 13.459], [5.843, 3.038, 14.108], [6.455, 3.707, 18.853], [7.277, 3.033, 17.052], [2.398, 3.517, 13.776], [5.108, 8.708, 16.965], [6.332, 0.902, 13.398], [3.49, 7.962, 13.536], [3.752, 0.985, 15.683], [9.002, 10.022, 16.666], [7.492, 4.063, 21.149], [7.363, 6.422, 15.982], [10.485, 9.375, 12.418], [5.459, 8.671, 12.751], [8.99, 4.246, 14.022], [1.474, 3.505, 18.787], [6.896, 4.429, 15.244], [2.129, 2.398, 15.667], [0.312, 0.509, 17.337], [5.576, 2.249, 15.935], [7.184, 8.403, 16.567], [4.758, 4.455, 11.561], [8.995, 6.187, 14.931], [2.881, 6.596, 15.103]]}, "structure_after_r2SCAN": {"cell_angstrom": [10.5, 10.5, 30.0], "elements": "O O O O O O Si O O O O Si O Si O O O O O O Si Si O O O Si O O Si Si O O Si O O O Si Si O O O Si O Si O Si O O O O O Si Si Si O O Si Si O Si O Si O Si O O O Si O O O Si O O O Hf O O O Hf Hf Hf O O O Hf Hf O O O O O O O O O O O Hf O O Hf O Hf O Hf O O Hf Hf O O Hf O O Hf Hf Hf O O O O O Hf Hf Hf O O O O O O Hf O O O Hf Hf O O Hf Hf O O O O O Dy O Zr O Dy O O Zr O Zr Dy Zr O Zr Dy Dy O Zr O O Dy O O O O O O O O O", "tags": "100011010110110101000100011010111101001101001011100110001101101100100010121122221211212212122221111112212112212121122112222121111212211211122212111111111111111111111111111111111", "positions_angstrom": [[1.02, 6.718, 12.964], [0.661, 9.747, 8.036], [6.392, 0.08, 5.772], [7.056, 6.276, 7.661], [8.471, 1.395, 11.887], [6.57, 4.564, 9.651], [3.548, 4.322, 8.283], [8.682, 10.339, 13.975], [1.014, 5.761, 5.414], [1.807, 8.686, 10.184], [6.794, 8.316, 10.453], [2.032, 4.522, 5.712], [3.74, 6.842, 11.78], [7.738, 8.996, 9.355], [0.21, 8.219, 5.918], [8.514, 2.244, 9.351], [8.786, 9.761, 6.761], [3.574, 5.458, 9.42], [6.623, 9.384, 8.186], [3.448, 2.837, 8.931], [7.683, 5.137, 8.592], [6.757, 7.804, 11.975], [4.848, 4.446, 7.314], [6.923, 8.059, 5.836], [3.56, 4.6, 5.061], [9.896, 6.729, 9.251], [7.031, 3.688, 12.265], [0.083, 6.417, 7.825], [1.632, 10.039, 9.286], [8.781, 2.547, 7.786], [9.048, 8.098, 9.016], [2.152, 4.779, 11.537], [1.384, 9.508, 11.572], [2.689, 9.518, 12.536], [0.452, 0.403, 5.658], [7.77, 2.215, 14.327], [10.4, 6.648, 6.215], [6.131, 1.59, 6.339], [0.455, 6.529, 10.424], [5.153, 6.656, 14.798], [1.228, 3.154, 5.264], [0.712, 5.676, 11.788], [7.602, 1.926, 6.898], [0.953, 1.858, 6.225], [8.153, 8.132, 12.759], [5.069, 4.354, 5.707], [8.745, 5.69, 9.653], [6.642, 6.198, 11.895], [6.207, 1.099, 10.478], [2.431, 1.623, 6.834], [10.278, 2.245, 7.279], [7.78, 1.01, 13.298], [7.807, 1.212, 10.395], [3.51, 1.493, 8.026], [5.62, 2.829, 5.387], [5.017, 1.381, 7.492], [9.391, 8.927, 13.46], [6.342, 4.725, 11.259], [8.871, 6.285, 5.728], [3.56, 5.454, 11.044], [1.191, 0.404, 10.641], [7.275, 6.494, 6.07], [10.224, 4.467, 12.104], [3.995, 5.565, 15.295], [2.263, 4.556, 7.325], [8.531, 4.134, 7.654], [8.449, 10.307, 9.907], [10.399, 9.663, 6.591], [6.222, 5.468, 5.315], [3.064, 0.186, 8.836], [10.014, 8.495, 14.878], [7.186, 9.444, 6.651], [7.543, 9.347, 20.599], [3.998, 10.41, 24.532], [3.985, 1.674, 20.892], [9.292, 8.195, 20.316], [9.234, 2.764, 22.531], [7.494, 7.97, 24.487], [7.5, 10.413, 24.535], [5.745, 4.011, 24.115], [5.754, 3.001, 20.354], [7.496, 1.353, 23.01], [9.124, 9.582, 18.567], [7.436, 1.618, 20.892], [3.995, 2.718, 24.482], [0.317, 0.474, 18.975], [4.0, 6.598, 23.009], [9.247, 0.234, 22.721], [4.073, 7.51, 17.473], [3.994, 5.161, 24.54], [4.125, 9.326, 14.896], [2.24, 2.757, 22.529], [0.5, 5.157, 24.544], [9.242, 8.011, 22.529], [5.749, 0.235, 22.717], [9.233, 4.229, 18.888], [0.453, 6.862, 20.899], [0.578, 4.137, 20.702], [2.178, 2.84, 20.29], [7.576, 6.873, 20.838], [3.985, 10.498, 17.25], [5.749, 9.263, 24.107], [5.743, 2.761, 22.526], [4.058, 5.739, 18.62], [7.495, 5.162, 24.544], [9.241, 3.018, 20.503], [9.066, 3.248, 16.179], [0.49, 2.715, 24.485], [9.244, 4.012, 24.119], [5.801, 8.076, 20.395], [5.748, 5.482, 22.725], [3.848, 9.218, 20.361], [7.497, 6.601, 23.014], [3.942, 4.037, 19.846], [2.268, 1.111, 19.052], [2.25, 9.26, 24.107], [0.501, 6.595, 23.012], [7.462, 0.362, 19.214], [5.845, 6.53, 19.061], [2.256, 8.007, 22.522], [7.489, 2.719, 24.487], [4.004, 7.968, 24.48], [9.248, 5.485, 22.732], [2.254, 7.885, 20.473], [3.996, 1.349, 23.007], [0.411, 5.391, 19.034], [0.749, 9.21, 19.946], [5.855, 9.39, 18.724], [0.468, 1.574, 20.833], [0.505, 7.966, 24.479], [5.713, 1.45, 19.058], [2.248, 5.479, 22.722], [9.248, 9.264, 24.112], [2.207, 6.45, 19.013], [0.54, 5.315, 17.002], [0.498, 10.406, 24.538], [7.634, 5.486, 19.152], [4.093, 0.317, 19.235], [4.044, 6.79, 20.854], [2.245, 0.231, 22.718], [0.496, 1.347, 23.012], [2.246, 4.011, 24.115], [9.136, 1.594, 19.1], [5.749, 8.01, 22.522], [9.311, 6.791, 18.91], [0.536, 4.219, 14.64], [4.082, 4.942, 16.765], [0.475, 6.42, 15.135], [7.558, 5.567, 17.105], [0.526, 3.193, 16.553], [7.461, 0.964, 17.099], [4.738, 0.218, 11.814], [3.914, 4.338, 14.196], [3.852, 1.842, 13.127], [5.616, 2.995, 13.795], [6.43, 3.771, 18.455], [7.118, 3.005, 16.666], [2.101, 3.329, 13.424], [5.152, 8.862, 16.751], [6.198, 0.765, 13.206], [3.686, 7.873, 13.554], [3.607, 0.95, 15.38], [8.934, 10.043, 16.387], [7.439, 4.165, 20.743], [7.198, 6.424, 15.479], [10.492, 9.264, 12.325], [5.5, 8.597, 12.626], [8.903, 4.056, 13.813], [1.401, 3.452, 18.447], [6.678, 4.383, 14.936], [1.905, 2.215, 15.304], [0.166, 0.845, 17.007], [5.373, 2.215, 15.606], [7.09, 8.413, 16.113], [4.744, 4.41, 11.491], [8.862, 6.072, 14.508], [2.746, 6.572, 14.937]]}, "notes_on_the_results": {"known_limit": "Where our DFT code holds a lanthanide's 4f shell in the core, it uses pslibrary's PAW files with an added f projector. That projector was set by agreement with VASP, so a repeat in VASP isn't wholly independent. "}, "run_times": ["melt and quench of 2 cells with the learned potential PET-MAD, 64 runs (177 atoms): 2,281 to 5,021 s each on 4 vCPUs (AMD EPYC, Intel Xeon).", "r²SCAN relaxation in our DFT code, 128 runs (177 atoms): 111 to 1,542 s each on 16 vCPUs (AMD EPYC, Intel Xeon).", "HSE06 single point in our DFT code, 4 runs (177 atoms): 526 to 774 s each on 16 vCPUs (AMD EPYC)."]}